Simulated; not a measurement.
{"formula": "FePd3Sb8", "space_group": "R-3", "property": "altermagnetism and spin splitting", "method": {"name": "r²SCAN", "program": "dft", "known_error": "Its classing of a given order agreed with a second analysis for all 137 antiferromagnets in our tests, so it is as sure as the calculated order and structure."}, "notes": ["The values leave out spin–orbit coupling.", "The remaining notes are on the crystal's structure and ground state.", "r²SCAN puts the magnetic metals Cr, Fe and Co too low in energy beside many of their compounds, so one that has been made can seem unstable, most of all where that element is among its competing phases.", "r²SCAN can give a metal moments that are too large, or that the real one lacks, and can choose the wrong order."], "values": {"is_altermagnet": false, "largest_spin_moment_within_a_sphere_μB": 2.39}, "structure": {"cell": {"a": 9.199, "c": 11.251}, "sites": [["Fe", "3a", 0, 0, 0], ["Pd", "9e", 0.5, 0, 0], ["Sb", "6c", 0, 0, 0.3738], ["Sb", "18f", 0.0012, 0.247, 0.1224]], "relaxed_in": "r²SCAN", "starting_structure": "a calculated one, made by putting other elements into a structure from the Materials Project or the Crystallography Open Database and relaxing it with the learned potential PET-OMat"}, "ground_state": {"method": "r²SCAN", "program": "dft", "energy_above_hull_meV_per_atom": 47, "magnetic_order": "antiferromagnetic"}, "notes_on_the_results": {"notes": ["In the calculated order, spins are opposed in 2/3 of the Fe–Fe pairs at 6.50 Å and in 2/3 at 9.19 Å. The real crystal's pattern can be another.", "It isn't an altermagnet, since a translation takes one spin's atoms to the other's, which makes the two spins' bands the same at every k-point. None of the orders that were searched is one."]}}